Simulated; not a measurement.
{"formula": "RbYF4", "space_group": "Cmcm", "property": "refractive index and optical absorption", "method": {"name": "r²SCAN by independent particles, moved to HSE06's gap, without excitons, local fields, phonons or spin–orbit coupling", "program": "dft", "known_error": "In our tests on 54 crystals with direct gaps over 1.2 eV, it missed the refractive index measured below the gap by 3% on average, while Abbe numbers were about a quarter too high, and absorption near the edge was often only half the measured."}, "notes": ["The onsets rest on HSE06's gap, which is too narrow in such halides, and leave out excitons, which lower a real edge and so take back part of that error. In our tests on five, that gap lay from 1.5 eV under the measured edge of absorption to 0.3 above it.", "The remaining notes are on the crystal's structure and ground state.", "The gap of a halide in r²SCAN is typically 25 to 35% too narrow, by our tests."], "caution": "The crystal's structure or ground state is in some doubt; see the notes after the results.", "structure": {"cell": {"a": 4.382, "b": 13.219, "c": 8.424}, "sites": [["Rb", "4c", 0, 0.2694, 0.25], ["Y", "4a", 0, 0, 0], ["F", "4b", 0, 0.5, 0], ["F", "4c", 0, 0.0468, 0.25], ["F", "8f", 0, 0.1563, 0.5615]], "relaxed_in": "r²SCAN", "starting_structure": "a calculated one, made by putting other elements into a structure from the Materials Project or the Crystallography Open Database and relaxing it with the learned potential PET-OMat"}, "values": {"refractive_index_at_long_wavelengths": 1.4, "electronic_permittivity": 1.96, "refractive_index_at_589_nm": 1.41, "refractive_index_at_589_nm_by_polarisation": {"along a": 1.4, "along b": 1.42, "along c": 1.4}, "birefringence_at_long_wavelengths": 0.023, "birefringence_at_589_nm": 0.024, "abbe_number": 94, "onset_of_direct_absorption_at_1_per_μm_eV": 8.44, "onset_above_band_gap_eV": 0.12, "onset_of_direct_absorption_at_10_per_μm_eV": 10.03, "direct_absorption_at_589_nm_per_μm": 0, "efficiency_of_an_ideal_solar_cell_0.5_μm_thick_by_direct_absorption_percent": 0.0}, "ground_state": {"method": "r²SCAN", "program": "dft", "energy_above_hull_meV_per_atom": 71, "magnetic_order": "none"}, "notes_on_the_results": {"notes": ["Every transition is moved up by 1.29 eV, which makes the least direct gap 8.32 eV, as in HSE06. That is also its band gap.", "The transition across r²SCAN's least direct gap, at Γ, is weak: its Kane energy 2|p|²/m is 0.40 eV, as a mean over polarisations (0.00 along a, 0.00 along b and 1.2 along c). The first transition at that point whose mean Kane energy is 1 eV or more lies 1.38 eV higher.", "Some polarisation reaches 1 per μm at 8.37 eV, and at 8.53 eV all of them do, a spread of 0.16 eV. By axis, it is first reached at 8.53 eV along a, 8.45 eV along b and 8.37 eV along c.", "Up to 15 eV, the mean ε₂, smoothed by 0.1 eV, has peaks of 1.7 at 10.5 eV, 2.1 at 12.0 eV and 1.9 at 13.5 eV.", "The remaining notes are on the crystal's structure and ground state.", "Another structure of this formula, one built by analogy with a form of RbNdF₄, in space group Pnma, lies 56 meV per atom below the crystal."]}, "run_times": {"this_property": ["HSE06 single point with band energies (12 atoms, 36 k-points, bands at 4 k-points): 22 s on 16 vCPUs (Intel Xeon).", "r²SCAN single point with independent-particle optics (12 atoms, 80 k-points, 40-point k-mesh for the optics, 113 bands, k·p interpolation between the k-points): 56 s on 4 vCPUs (Intel Xeon).", "r²SCAN single point with independent-particle optics (12 atoms, 80 k-points, 1 k-point for the optics, 44 empty bands): 22 s on 4 vCPUs (Intel Xeon).", "Together these used 11 vCPU-minutes."]}}